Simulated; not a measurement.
{"formula": "Tl2Y2Te3Se", "space_group": "P3m1", "property": "Bader charges", "method": {"name": "r²SCAN+rVV10, with Bader's analysis of the density", "program": "our DFT code", "known_error": "In our tests on over 100 crystals, our DFT code's and VASP's mean charges of an element differed by 0.01 e in the median, and by about 0.3 e at most, in perchlorates, where our DFT code's match a calculation with all the electrons."}, "notes": ["Sites are numbered by element in the order of the structure's list, and are given only where an element's atoms differ by 0.05 e or more.", "A Bader charge is not an oxidation state: in a salt it's usually smaller, and in an alloy it also counts how the atoms share the space.", "Our own script averages the atoms' charges, and gives any maximum of the density on a bond between two like atoms of a non-metal or metalloid to those atoms.", "The values leave out spin–orbit coupling.", "The remaining notes are on the crystal's structure and ground state.", "Without spin–orbit coupling, a narrow gap in r²SCAN+rVV10 of a compound of Sb, Te, Hg or Tl can be too wide as well as too narrow.", "With spin–orbit coupling a gap in r²SCAN+rVV10 is usually too narrow, so it needn't be nearer the real one than the gap without."], "structure": {"cell": {"a": 4.323, "c": 16.154}, "sites": [["Tl", "1a", 0, 0, 0], ["Tl", "1b", "1/3", "2/3", 0.4872], ["Y", "1c", "2/3", "1/3", 0.231], ["Y", "1c", "2/3", "1/3", 0.7451], ["Te", "1a", 0, 0, 0.3436], ["Te", "1a", 0, 0, 0.6352], ["Te", "1b", "1/3", "2/3", 0.8565], ["Se", "1b", "1/3", "2/3", 0.1401]], "relaxed_in": "r²SCAN+rVV10", "starting_structure": "a calculated one from the Open Quantum Materials Database"}, "values": {"mean_charges_e": {"Tl": 0.52, "Y": 1.88, "Te": -1.17, "Se": -1.29}, "charges_of_unlike_sites_e": {"Y1": 1.91, "Y2": 1.84}, "mean_basin_volumes_Å3": {"Tl": 32.2, "Y": 16.2, "Te": 42.8, "Se": 36.4}}, "ground_state": {"method": "r²SCAN+rVV10", "program": "our DFT code", "energy_above_hull_meV_per_atom": 15, "magnetic_order": "none"}, "run_times": {"this_property": ["Our DFT code, r²SCAN+rVV10 single point with Bader charges (8 atoms, 225 k-points): 42 s on 4 vCPUs (Intel Xeon)."]}}